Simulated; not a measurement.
{"material": "amorphous Hf₀.₉Be₀.₁O₁.₉ on GaN", "family": "amorphous insulators on GaN and silicon carbide", "design": {"channel": "GaN", "host": "Hf", "guest": "Be", "share": 0.1, "nitrogen": 0}, "what": "one periodic stack of amorphous Hf₀.₉Be₀.₁O₁.₉ and GaN(0001), with two interfaces", "formula": "Be4Ga120Hf33H18N120O79", "method": "Quenched from the melt with the learned potential PET-MAD, and partly relaxed in r²SCAN with the channel's inner planes held. The barriers use this stack's line-up, HSE06 edges for the channel, and dielectric-dependent PBE0 edges for the vibrating glass. The channel is two mirrored halves, whose backs are capped with hydrogen and face each other across a gap.", "check_against_measurements": {"summary": "Barriers for holes were compared with 18 photoemission values from three groups, mostly of simple oxides on GaN. A change of insulator within one group's values was 0.63 eV off, against 1.03 eV for predicting no change, but among the metal oxides alone it was hardly better than predicting no change. Barriers for electrons failed the same check (1.6 eV off, no better than no change), and oxynitrides, the interface's own dipole and the other properties are unchecked.", "properties": {"barrier for holes": {"bar": "missed, with an error in a change of 0.63 eV, where 0.5 was allowed and predicting no change gives 1.03", "least_change_taken_as_resolved": "0.65 eV"}}, "failed": {"barrier for electrons": "an error in a change of 1.63 eV, against a bar of 0.50 and 1.60 for predicting no change"}}, "known_limit": "Against 12 measured cases on GaN and SiC, ten of this method's conduction edges were within about 0.8 eV, as often high as low. MgO's was about 3 eV too low, and that of an oxide of Al and Ti 1.5 eV too high. So a change in the barrier for electrons between insulators was no better than predicting none.", "caveats": ["By our own rule, a cell is partly crystallised if its cations' strongest Bragg peak is over half a perfect crystal's. Glassy ones have 0.15 to 0.4 of it, and some lie between.", "The hybrid's gaps of these glasses can miss those of real films by about 2 eV either way. Silica's is 9.9 eV against a measured 8.9 (Afanas'ev and Stesmans, 2000), and MgO's barriers on GaN are 2.3 eV for holes and 0.1 for electrons, against a measured 1.2 and 2.8 (Supardan and colleagues, 2019)."], "against_photoemission": "This very pair wasn't compared. In the check's HfO₂ on GaN, the barrier for holes is 0.31 eV above the median of 2 series of measurements (whose values span 1.3 eV). This design may miss by another amount.", "quench_ps": 13.8, "partly_crystallised": false, "strongest_bragg_peak_of_the_cations": 0.26, "barriers_ev": {"electrons": 2.117, "holes": 0.816}, "r2scan_gap_at_one_k_point_ev": 2.396, "largest_force_left_ev_angstrom": 0.106, "structure_from_learned_potential": {"lattice_angstrom": [[9.567, 5.524, 0.0], [-9.567, 5.524, 0.0], [0.0, 0.0, 44.028]], "sites_fractional": [["Ga", 0.0075, 0.5048, 0.6393], ["Ga", 0.1744, 0.8422, 0.6365], ["Ga", 0.004, 0.0056, 0.6351], ["Ga", 0.1762, 0.3411, 0.6374], ["Ga", 0.3418, 0.6711, 0.638], ["Ga", 0.3403, 0.1732, 0.6359], ["Ga", 0.5085, 0.5044, 0.6378], ["Ga", 0.6754, 0.8406, 0.6384], ["Ga", 0.5091, 0.0081, 0.6361], ["Ga", 0.6762, 0.3403, 0.6345], ["Ga", 0.8387, 0.6699, 0.637], ["Ga", 0.8416, 0.1734, 0.6367], ["N", 0.1743, 0.6729, 0.6242], ["N", 0.3407, 0.0048, 0.6223], ["N", 0.1717, 0.1733, 0.6221], ["N", 0.3429, 0.5059, 0.6228], ["N", 0.5075, 0.8387, 0.6231], ["N", 0.5075, 0.3393, 0.6222], ["N", 0.673, 0.6729, 0.6236], ["N", 0.8373, 0.0053, 0.6222], ["N", 0.6748, 0.1727, 0.6216], ["N", 0.8441, 0.5071, 0.6221], ["N", 0.0046, 0.8369, 0.6224], ["N", 0.0087, 0.3411, 0.6231], ["Ga", 0.1675, 0.667, 0.579], ["Ga", 0.3343, 0.0004, 0.578], ["Ga", 0.1672, 0.168, 0.578], ["Ga", 0.3346, 0.5007, 0.5785], ["Ga", 0.501, 0.8336, 0.5786], ["Ga", 0.5007, 0.3344, 0.578], ["Ga", 0.6673, 0.6676, 0.5787], ["Ga", 0.8331, 0.0004, 0.578], ["Ga", 0.6678, 0.1671, 0.5777], ["Ga", 0.8356, 0.5013, 0.578], ["Ga", 0.0003, 0.8334, 0.5781], ["Ga", 0.0013, 0.3348, 0.5786], ["N", 0.0, 0.5, 0.5637], ["N", 0.1667, 0.8333, 0.5637], ["N", 0.0, 0.0, 0.5637], ["N", 0.1667, 0.3333, 0.5637], ["N", 0.3333, 0.6667, 0.5637], ["N", 0.3333, 0.1667, 0.5637], ["N", 0.5, 0.5, 0.5637], ["N", 0.6667, 0.8333, 0.5637], ["N", 0.5, 0.0, 0.5637], ["N", 0.6667, 0.3333, 0.5637], ["N", 0.8333, 0.6667, 0.5637], ["N", 0.8333, 0.1667, 0.5637], ["Ga", 0.0, 0.5, 0.5193], ["Ga", 0.1667, 0.8333, 0.5193], ["Ga", 0.0, 0.0, 0.5193], ["Ga", 0.1667, 0.3333, 0.5193], ["Ga", 0.3333, 0.6667, 0.5193], ["Ga", 0.3333, 0.1667, 0.5193], ["Ga", 0.5, 0.5, 0.5193], ["Ga", 0.6667, 0.8333, 0.5193], ["Ga", 0.5, 0.0, 0.5193], ["Ga", 0.6667, 0.3333, 0.5193], ["Ga", 0.8333, 0.6667, 0.5193], ["Ga", 0.8333, 0.1667, 0.5193], ["N", 0.1667, 0.6667, 0.5047], ["N", 0.3333, 1.0, 0.5047], ["N", 0.1667, 0.1667, 0.5047], ["N", 0.3333, 0.5, 0.5047], ["N", 0.5, 0.8333, 0.5047], ["N", 0.5, 0.3333, 0.5047], ["N", 0.6667, 0.6667, 0.5047], ["N", 0.8333, 1.0, 0.5047], ["N", 0.6667, 0.1667, 0.5047], ["N", 0.8333, 0.5, 0.5047], ["N", 0.0, 0.8333, 0.5047], ["N", 1.0, 0.3333, 0.5047], ["Ga", 0.1667, 0.6667, 0.4603], ["Ga", 0.3333, 1.0, 0.4603], ["Ga", 0.1667, 0.1667, 0.4603], ["Ga", 0.3333, 0.5, 0.4603], ["Ga", 0.5, 0.8333, 0.4603], ["Ga", 0.5, 0.3333, 0.4603], ["Ga", 0.6667, 0.6667, 0.4603], ["Ga", 0.8333, 1.0, 0.4603], ["Ga", 0.6667, 0.1667, 0.4603], ["Ga", 0.8333, 0.5, 0.4603], ["Ga", 0.0, 0.8333, 0.4603], ["Ga", 1.0, 0.3333, 0.4603], ["N", 0.0, 0.5, 0.4458], ["N", 0.1667, 0.8333, 0.4458], ["N", 0.0, 0.0, 0.4458], ["N", 0.1667, 0.3333, 0.4458], ["N", 0.3333, 0.6667, 0.4458], ["N", 0.3333, 0.1667, 0.4458], ["N", 0.5, 0.5, 0.4458], ["N", 0.6667, 0.8333, 0.4458], ["N", 0.5, 0.0, 0.4458], ["N", 0.6667, 0.3333, 0.4458], ["N", 0.8333, 0.6667, 0.4458], ["N", 0.8333, 0.1667, 0.4458], ["Ga", 0.0, 0.5, 0.4013], ["Ga", 0.1667, 0.8333, 0.4013], ["Ga", 0.0, 0.0, 0.4013], ["Ga", 0.1667, 0.3333, 0.4013], ["Ga", 0.3333, 0.6667, 0.4013], ["Ga", 0.3333, 0.1667, 0.4013], ["Ga", 0.5, 0.5, 0.4013], ["Ga", 0.6667, 0.8333, 0.4013], ["Ga", 0.5, 0.0, 0.4013], ["Ga", 0.6667, 0.3333, 0.4013], ["Ga", 0.8333, 0.6667, 0.4013], ["Ga", 0.8333, 0.1667, 0.4013], ["N", 0.1667, 0.6667, 0.3868], ["N", 0.3333, 1.0, 0.3868], ["N", 0.1667, 0.1667, 0.3868], ["N", 0.3333, 0.5, 0.3868], ["N", 0.5, 0.8333, 0.3868], ["N", 0.5, 0.3333, 0.3868], ["N", 0.6667, 0.6667, 0.3868], ["N", 0.8333, 1.0, 0.3868], ["N", 0.6667, 0.1667, 0.3868], ["N", 0.8333, 0.5, 0.3868], ["N", 0.0, 0.8333, 0.3868], ["N", 1.0, 0.3333, 0.3868], ["H", 0.3333, 1.0, 0.3636], ["H", 0.1667, 0.1667, 0.3636], ["H", 0.3333, 0.5, 0.3636], ["H", 0.5, 0.8333, 0.3636], ["H", 0.6667, 0.6667, 0.3636], ["H", 0.6667, 0.1667, 0.3636], ["H", 0.8333, 0.5, 0.3636], ["H", 0.0, 0.8333, 0.3636], ["H", 1.0, 0.3333, 0.3636], ["Ga", 0.9942, 0.4968, 1.0], ["Ga", 0.1596, 0.8299, 0.0038], ["Ga", 0.9965, 0.9954, 0.9998], ["Ga", 0.1587, 0.3249, 0.0004], ["Ga", 0.3242, 0.6589, 0.9993], ["Ga", 0.327, 0.1609, 0.003], ["Ga", 0.4909, 0.4912, 0.0003], ["Ga", 0.6579, 0.8282, 0.9999], ["Ga", 0.4945, 0.9959, 0.0005], ["Ga", 0.6628, 0.3284, 0.9993], ["Ga", 0.8233, 0.6588, 0.9985], ["Ga", 0.8282, 0.1589, 0.9989], ["N", 0.1607, 0.6619, 0.0152], ["N", 0.3294, 0.996, 0.016], ["N", 0.1609, 0.1615, 0.0158], ["N", 0.3262, 0.4934, 0.0143], ["N", 0.491, 0.8258, 0.0144], ["N", 0.4967, 0.3286, 0.0147], ["N", 0.6575, 0.6607, 0.0138], ["N", 0.8279, 0.9926, 0.0142], ["N", 0.6646, 0.1638, 0.0141], ["N", 0.8272, 0.4956, 0.0143], ["N", 0.9886, 0.826, 0.0147], ["N", 0.9931, 0.3289, 0.0137], ["Ga", 0.1662, 0.6655, 0.0593], ["Ga", 0.3337, 0.9997, 0.0599], ["Ga", 0.1657, 0.1662, 0.0596], ["Ga", 0.3326, 0.4994, 0.0588], ["Ga", 0.4988, 0.8321, 0.0587], ["Ga", 0.5006, 0.3334, 0.0591], ["Ga", 0.6659, 0.6662, 0.0585], ["Ga", 0.8328, 0.9991, 0.0586], ["Ga", 0.6671, 0.1668, 0.0586], ["Ga", 0.8327, 0.4998, 0.0586], ["Ga", 0.9975, 0.8323, 0.0591], ["Ga", 0.9988, 0.3327, 0.0585], ["N", 0.0, 0.5, 0.0735], ["N", 0.1667, 0.8333, 0.0735], ["N", 0.0, 0.0, 0.0735], ["N", 0.1667, 0.3333, 0.0735], ["N", 0.3333, 0.6667, 0.0735], ["N", 0.3333, 0.1667, 0.0735], ["N", 0.5, 0.5, 0.0735], ["N", 0.6667, 0.8333, 0.0735], ["N", 0.5, 0.0, 0.0735], ["N", 0.6667, 0.3333, 0.0735], ["N", 0.8333, 0.6667, 0.0735], ["N", 0.8333, 0.1667, 0.0735], ["Ga", 0.0, 0.5, 0.118], ["Ga", 0.1667, 0.8333, 0.118], ["Ga", 0.0, 0.0, 0.118], ["Ga", 0.1667, 0.3333, 0.118], ["Ga", 0.3333, 0.6667, 0.118], ["Ga", 0.3333, 0.1667, 0.118], ["Ga", 0.5, 0.5, 0.118], ["Ga", 0.6667, 0.8333, 0.118], ["Ga", 0.5, 0.0, 0.118], ["Ga", 0.6667, 0.3333, 0.118], ["Ga", 0.8333, 0.6667, 0.118], ["Ga", 0.8333, 0.1667, 0.118], ["N", 0.1667, 0.6667, 0.1325], ["N", 0.3333, 1.0, 0.1325], ["N", 0.1667, 0.1667, 0.1325], ["N", 0.3333, 0.5, 0.1325], ["N", 0.5, 0.8333, 0.1325], ["N", 0.5, 0.3333, 0.1325], ["N", 0.6667, 0.6667, 0.1325], ["N", 0.8333, 1.0, 0.1325], ["N", 0.6667, 0.1667, 0.1325], ["N", 0.8333, 0.5, 0.1325], ["N", 0.0, 0.8333, 0.1325], ["N", 1.0, 0.3333, 0.1325], ["Ga", 0.1667, 0.6667, 0.177], ["Ga", 0.3333, 1.0, 0.177], ["Ga", 0.1667, 0.1667, 0.177], ["Ga", 0.3333, 0.5, 0.177], ["Ga", 0.5, 0.8333, 0.177], ["Ga", 0.5, 0.3333, 0.177], ["Ga", 0.6667, 0.6667, 0.177], ["Ga", 0.8333, 1.0, 0.177], ["Ga", 0.6667, 0.1667, 0.177], ["Ga", 0.8333, 0.5, 0.177], ["Ga", 0.0, 0.8333, 0.177], ["Ga", 1.0, 0.3333, 0.177], ["N", 0.0, 0.5, 0.1915], ["N", 0.1667, 0.8333, 0.1915], ["N", 0.0, 0.0, 0.1915], ["N", 0.1667, 0.3333, 0.1915], ["N", 0.3333, 0.6667, 0.1915], ["N", 0.3333, 0.1667, 0.1915], ["N", 0.5, 0.5, 0.1915], ["N", 0.6667, 0.8333, 0.1915], ["N", 0.5, 0.0, 0.1915], ["N", 0.6667, 0.3333, 0.1915], ["N", 0.8333, 0.6667, 0.1915], ["N", 0.8333, 0.1667, 0.1915], ["Ga", 0.0, 0.5, 0.236], ["Ga", 0.1667, 0.8333, 0.236], ["Ga", 0.0, 0.0, 0.236], ["Ga", 0.1667, 0.3333, 0.236], ["Ga", 0.3333, 0.6667, 0.236], ["Ga", 0.3333, 0.1667, 0.236], ["Ga", 0.5, 0.5, 0.236], ["Ga", 0.6667, 0.8333, 0.236], ["Ga", 0.5, 0.0, 0.236], ["Ga", 0.6667, 0.3333, 0.236], ["Ga", 0.8333, 0.6667, 0.236], ["Ga", 0.8333, 0.1667, 0.236], ["N", 0.1667, 0.6667, 0.2505], ["N", 0.3333, 1.0, 0.2505], ["N", 0.1667, 0.1667, 0.2505], ["N", 0.3333, 0.5, 0.2505], ["N", 0.5, 0.8333, 0.2505], ["N", 0.5, 0.3333, 0.2505], ["N", 0.6667, 0.6667, 0.2505], ["N", 0.8333, 1.0, 0.2505], ["N", 0.6667, 0.1667, 0.2505], ["N", 0.8333, 0.5, 0.2505], ["N", 0.0, 0.8333, 0.2505], ["N", 1.0, 0.3333, 0.2505], ["H", 0.3333, 1.0, 0.2737], ["H", 0.1667, 0.1667, 0.2737], ["H", 0.3333, 0.5, 0.2737], ["H", 0.5, 0.8333, 0.2737], ["H", 0.6667, 0.6667, 0.2737], ["H", 0.6667, 0.1667, 0.2737], ["H", 0.8333, 0.5, 0.2737], ["H", 0.0, 0.8333, 0.2737], ["H", 1.0, 0.3333, 0.2737], ["O", 0.7054, 0.0239, 0.7279], ["O", 0.1912, 0.4729, 0.7343], ["Hf", 0.019, 0.3254, 0.7087], ["O", 0.9955, 0.4674, 0.7769], ["Hf", 0.1517, 0.6899, 0.9335], ["O", 0.5698, 0.5102, 0.7418], ["O", 0.9798, 0.6649, 0.9111], ["Hf", 0.136, 0.7461, 0.8265], ["O", 0.5215, 0.5007, 0.6806], ["O", 0.0052, 0.5417, 0.8401], ["Hf", 0.4783, 0.3039, 0.9332], ["O", 0.129, 0.3001, 0.7882], ["O", 0.4668, 0.4674, 0.9571], ["O", 0.8581, 0.5656, 0.7341], ["Hf", 0.6367, 0.0477, 0.772], ["O", 0.5717, 0.847, 0.7869], ["O", 0.0244, 0.0284, 0.7834], ["O", 0.7702, 0.8238, 0.7468], ["O", 0.487, 0.8559, 0.9004], ["Be", 0.9838, 0.5921, 0.7609], ["Hf", 0.9388, 0.8259, 0.7723], ["O", 0.2048, 0.5827, 0.9026], ["O", 0.3646, 0.1285, 0.9041], ["O", 0.8265, 0.1244, 0.9575], ["Hf", 0.8442, 0.4335, 0.808], ["O", 0.313, 0.8019, 0.8531], ["Hf", 0.3953, 0.6801, 0.8708], ["O", 0.6553, 0.3364, 0.9565], ["O", 0.0301, 0.1537, 0.7259], ["Hf", 0.6809, 0.4877, 0.7076], ["O", 0.5978, 0.1252, 0.9032], ["O", 0.9849, 0.5202, 0.958], ["O", 0.1448, 0.8855, 0.7942], ["O", 0.9409, 0.2582, 0.8467], ["Hf", 0.9979, 0.1452, 0.8184], ["O", 0.6369, 0.8162, 0.957], ["Hf", 0.2724, 0.4603, 0.9288], ["O", 0.2492, 0.8736, 0.9095], ["O", 0.0237, 0.5198, 0.6822], ["Hf", 0.4139, 0.9805, 0.8803], ["O", 0.4813, 0.6871, 0.7303], ["O", 0.1204, 0.7163, 0.742], ["O", 0.6433, 0.4736, 0.9063], ["Hf", 0.753, 0.1904, 0.8723], ["O", 0.1543, 0.8382, 0.9621], ["Be", 0.4794, 0.337, 0.7474], ["O", 0.5527, 0.7146, 0.8458], ["O", 0.7483, 0.7351, 0.7998], ["Hf", 0.2129, 0.1938, 0.765], ["O", 0.3994, 0.1083, 0.8469], ["Hf", 0.6389, 0.6606, 0.9322], ["Hf", 0.3659, 0.4969, 0.708], ["Hf", 0.8275, 0.489, 0.9279], ["O", 0.9989, 0.0021, 0.677], ["O", 0.8003, 0.0704, 0.7982], ["O", 0.6979, 0.3503, 0.6763], ["Hf", 0.013, 0.6794, 0.703], ["O", 0.2797, 0.6222, 0.9582], ["O", 0.7631, 0.6292, 0.8548], ["Be", 0.6373, 0.493, 0.8695], ["O", 0.873, 0.3787, 0.897], ["O", 0.3281, 0.1554, 0.9605], ["Hf", 0.6792, 0.8937, 0.8271], ["O", 0.5093, 0.9994, 0.9598], ["O", 0.7751, 0.7934, 0.9055], ["O", 0.3381, 0.334, 0.9075], ["O", 0.2522, 0.7135, 0.7912], ["O", 0.8144, 0.0768, 0.9015], ["Hf", 0.5788, 0.6734, 0.7688], ["O", 0.4531, 0.9338, 0.7371], ["Hf", 0.0661, 0.4375, 0.8704], ["O", 0.5783, 0.2895, 0.7275], ["O", 0.3252, 0.1595, 0.6766], ["O", 0.1422, 0.3063, 0.9586], ["O", 0.8761, 0.953, 0.8436], ["O", 0.9884, 0.8649, 0.7255], ["O", 0.3754, 0.6793, 0.6795], ["O", 0.0609, 0.0203, 0.9016], ["Hf", 0.2042, 0.5119, 0.7796], ["O", 0.0953, 0.3165, 0.9032], ["Be", 0.7288, 0.6083, 0.8201], ["O", 0.6924, 0.8631, 0.6813], ["Hf", 0.6822, 0.1994, 0.7046], ["O", 0.6986, 0.2481, 0.7866], ["O", 0.5034, 0.3793, 0.852], ["Hf", 0.9124, 0.8342, 0.8728], ["O", 0.8548, 0.1936, 0.6785], ["Hf", 0.8567, 0.9618, 0.7129], ["O", 0.4591, 0.0375, 0.7908], ["O", 0.6786, 0.4637, 0.8045], ["Hf", 0.5334, 0.2403, 0.813], ["Hf", 0.1718, 0.0277, 0.7008], ["O", 0.1687, 0.182, 0.8405], ["O", 0.0759, 0.8381, 0.8554], ["Hf", 0.985, 0.1394, 0.9286], ["Hf", 0.5174, 0.8529, 0.7038], ["O", 0.028, 0.0142, 0.9581], ["O", 0.2432, 0.5117, 0.8479], ["O", 0.3942, 0.5426, 0.7847], ["O", 0.5397, 0.0215, 0.6781], ["O", 0.7795, 0.6273, 0.9573], ["O", 0.3266, 0.3151, 0.7304], ["O", 0.6162, 0.0109, 0.8492], ["O", 0.1609, 0.8561, 0.6796], ["O", 0.4099, 0.2674, 0.7811], ["Hf", 0.6337, 0.9844, 0.9313], ["Hf", 0.2901, 0.8906, 0.7658], ["O", 0.8511, 0.3029, 0.729], ["O", 0.1933, 0.3749, 0.6792], ["O", 0.4592, 0.6043, 0.9073], ["O", 0.245, 0.0402, 0.7434], ["Hf", 0.1862, 0.9972, 0.9325], ["Hf", 0.3237, 0.2289, 0.8675], ["O", 0.8352, 0.647, 0.6791], ["O", 0.9398, 0.6494, 0.7917], ["O", 0.7093, 0.3043, 0.8432]]}, "structure_after_r2scan": {"lattice_angstrom": [[9.567, 5.524, 0.0], [-9.567, 5.524, 0.0], [0.0, 0.0, 44.028]], "sites_fractional": [["Ga", 0.0075, 0.5052, 0.6394], ["Ga", 0.1741, 0.8415, 0.6366], ["Ga", 0.0045, 0.0063, 0.6356], ["Ga", 0.1759, 0.3414, 0.6379], ["Ga", 0.3419, 0.6712, 0.6381], ["Ga", 0.3406, 0.1728, 0.6358], ["Ga", 0.5078, 0.5044, 0.6379], ["Ga", 0.6755, 0.841, 0.6386], ["Ga", 0.5092, 0.008, 0.6362], ["Ga", 0.6761, 0.3404, 0.6348], ["Ga", 0.8382, 0.6698, 0.6371], ["Ga", 0.8417, 0.1739, 0.6371], ["N", 0.1743, 0.6728, 0.6241], ["N", 0.3407, 0.0043, 0.6222], ["N", 0.1722, 0.1738, 0.6223], ["N", 0.3425, 0.5057, 0.6228], ["N", 0.508, 0.839, 0.6231], ["N", 0.5078, 0.3396, 0.6222], ["N", 0.6728, 0.6731, 0.6236], ["N", 0.8378, 0.0058, 0.6224], ["N", 0.6751, 0.173, 0.6218], ["N", 0.844, 0.5071, 0.6221], ["N", 0.0047, 0.8375, 0.6226], ["N", 0.0089, 0.3414, 0.6232], ["Ga", 0.1675, 0.667, 0.5791], ["Ga", 0.3343, 0.0002, 0.5781], ["Ga", 0.1672, 0.1682, 0.5782], ["Ga", 0.3345, 0.5006, 0.5786], ["Ga", 0.5011, 0.8338, 0.5788], ["Ga", 0.5009, 0.3345, 0.5781], ["Ga", 0.6673, 0.6677, 0.5788], ["Ga", 0.8332, 0.0005, 0.5783], ["Ga", 0.6678, 0.1672, 0.5779], ["Ga", 0.8356, 0.5013, 0.5782], ["Ga", 0.0003, 0.8335, 0.5783], ["Ga", 0.0014, 0.3349, 0.5788], ["N", 0.0, 0.5, 0.5637], ["N", 0.1667, 0.8333, 0.5637], ["N", 0.0, 0.0, 0.5637], ["N", 0.1667, 0.3333, 0.5637], ["N", 0.3333, 0.6667, 0.5637], ["N", 0.3333, 0.1667, 0.5637], ["N", 0.5, 0.5, 0.5637], ["N", 0.6667, 0.8333, 0.5637], ["N", 0.5, 0.0, 0.5637], ["N", 0.6667, 0.3333, 0.5637], ["N", 0.8333, 0.6667, 0.5637], ["N", 0.8333, 0.1667, 0.5637], ["Ga", 0.0, 0.5, 0.5193], ["Ga", 0.1667, 0.8333, 0.5193], ["Ga", 0.0, 0.0, 0.5193], ["Ga", 0.1667, 0.3333, 0.5193], ["Ga", 0.3333, 0.6667, 0.5193], ["Ga", 0.3333, 0.1667, 0.5193], ["Ga", 0.5, 0.5, 0.5193], ["Ga", 0.6667, 0.8333, 0.5193], ["Ga", 0.5, 0.0, 0.5193], ["Ga", 0.6667, 0.3333, 0.5193], ["Ga", 0.8333, 0.6667, 0.5193], ["Ga", 0.8333, 0.1667, 0.5193], ["N", 0.1667, 0.6667, 0.5047], ["N", 0.3333, 1.0, 0.5047], ["N", 0.1667, 0.1667, 0.5047], ["N", 0.3333, 0.5, 0.5047], ["N", 0.5, 0.8333, 0.5047], ["N", 0.5, 0.3333, 0.5047], ["N", 0.6667, 0.6667, 0.5047], ["N", 0.8333, 1.0, 0.5047], ["N", 0.6667, 0.1667, 0.5047], ["N", 0.8333, 0.5, 0.5047], ["N", 0.0, 0.8333, 0.5047], ["N", 1.0, 0.3333, 0.5047], ["Ga", 0.1667, 0.6667, 0.4603], ["Ga", 0.3333, 1.0, 0.4603], ["Ga", 0.1667, 0.1667, 0.4603], ["Ga", 0.3333, 0.5, 0.4603], ["Ga", 0.5, 0.8333, 0.4603], ["Ga", 0.5, 0.3333, 0.4603], ["Ga", 0.6667, 0.6667, 0.4603], ["Ga", 0.8333, 1.0, 0.4603], ["Ga", 0.6667, 0.1667, 0.4603], ["Ga", 0.8333, 0.5, 0.4603], ["Ga", 0.0, 0.8333, 0.4603], ["Ga", 1.0, 0.3333, 0.4603], ["N", 0.0, 0.5, 0.4458], ["N", 0.1667, 0.8333, 0.4458], ["N", 0.0, 0.0, 0.4458], ["N", 0.1667, 0.3333, 0.4458], ["N", 0.3333, 0.6667, 0.4458], ["N", 0.3333, 0.1667, 0.4458], ["N", 0.5, 0.5, 0.4458], ["N", 0.6667, 0.8333, 0.4458], ["N", 0.5, 0.0, 0.4458], ["N", 0.6667, 0.3333, 0.4458], ["N", 0.8333, 0.6667, 0.4458], ["N", 0.8333, 0.1667, 0.4458], ["Ga", 0.0, 0.5, 0.4013], ["Ga", 0.1667, 0.8333, 0.4013], ["Ga", 0.0, 0.0, 0.4013], ["Ga", 0.1667, 0.3333, 0.4013], ["Ga", 0.3333, 0.6667, 0.4013], ["Ga", 0.3333, 0.1667, 0.4013], ["Ga", 0.5, 0.5, 0.4013], ["Ga", 0.6667, 0.8333, 0.4013], ["Ga", 0.5, 0.0, 0.4013], ["Ga", 0.6667, 0.3333, 0.4013], ["Ga", 0.8333, 0.6667, 0.4013], ["Ga", 0.8333, 0.1667, 0.4013], ["N", 0.1667, 0.6667, 0.3868], ["N", 0.3333, 1.0, 0.3868], ["N", 0.1667, 0.1667, 0.3868], ["N", 0.3333, 0.5, 0.3868], ["N", 0.5, 0.8333, 0.3868], ["N", 0.5, 0.3333, 0.3868], ["N", 0.6667, 0.6667, 0.3868], ["N", 0.8333, 1.0, 0.3868], ["N", 0.6667, 0.1667, 0.3868], ["N", 0.8333, 0.5, 0.3868], ["N", 0.0, 0.8333, 0.3868], ["N", 1.0, 0.3333, 0.3868], ["H", 0.3333, 1.0, 0.3636], ["H", 0.1667, 0.1667, 0.3636], ["H", 0.3333, 0.5, 0.3636], ["H", 0.5, 0.8333, 0.3636], ["H", 0.6667, 0.6667, 0.3636], ["H", 0.6667, 0.1667, 0.3636], ["H", 0.8333, 0.5, 0.3636], ["H", 0.0, 0.8333, 0.3636], ["H", 1.0, 0.3333, 0.3636], ["Ga", 0.9932, 0.4966, 0.9998], ["Ga", 0.1592, 0.8296, 0.0037], ["Ga", 0.9959, 0.9953, 0.9996], ["Ga", 0.1579, 0.3246, 0.0002], ["Ga", 0.3233, 0.6584, 0.9991], ["Ga", 0.3263, 0.1604, 0.0028], ["Ga", 0.4899, 0.4906, 0.0001], ["Ga", 0.6571, 0.8279, 0.9996], ["Ga", 0.494, 0.9955, 0.0005], ["Ga", 0.662, 0.328, 0.9992], ["Ga", 0.8222, 0.6584, 0.9984], ["Ga", 0.8274, 0.1584, 0.9987], ["N", 0.1599, 0.6615, 0.0151], ["N", 0.3289, 0.9957, 0.016], ["N", 0.1605, 0.1614, 0.0157], ["N", 0.3254, 0.493, 0.0142], ["N", 0.4904, 0.8254, 0.0144], ["N", 0.496, 0.3282, 0.0146], ["N", 0.6566, 0.6604, 0.0138], ["N", 0.8272, 0.9923, 0.0141], ["N", 0.6641, 0.1636, 0.0141], ["N", 0.8264, 0.4954, 0.0143], ["N", 0.9882, 0.8257, 0.0146], ["N", 0.9923, 0.3287, 0.0136], ["Ga", 0.1661, 0.6655, 0.0592], ["Ga", 0.3337, 0.9997, 0.0598], ["Ga", 0.1656, 0.1662, 0.0594], ["Ga", 0.3325, 0.4993, 0.0586], ["Ga", 0.4987, 0.832, 0.0586], ["Ga", 0.5004, 0.3333, 0.059], ["Ga", 0.6657, 0.6662, 0.0584], ["Ga", 0.8326, 0.999, 0.0585], ["Ga", 0.667, 0.1669, 0.0585], ["Ga", 0.8325, 0.4997, 0.0585], ["Ga", 0.9973, 0.8323, 0.0589], ["Ga", 0.9987, 0.3327, 0.0584], ["N", 0.0, 0.5, 0.0735], ["N", 0.1667, 0.8333, 0.0735], ["N", 0.0, 0.0, 0.0735], ["N", 0.1667, 0.3333, 0.0735], ["N", 0.3333, 0.6667, 0.0735], ["N", 0.3333, 0.1667, 0.0735], ["N", 0.5, 0.5, 0.0735], ["N", 0.6667, 0.8333, 0.0735], ["N", 0.5, 0.0, 0.0735], ["N", 0.6667, 0.3333, 0.0735], ["N", 0.8333, 0.6667, 0.0735], ["N", 0.8333, 0.1667, 0.0735], ["Ga", 0.0, 0.5, 0.118], ["Ga", 0.1667, 0.8333, 0.118], ["Ga", 0.0, 0.0, 0.118], ["Ga", 0.1667, 0.3333, 0.118], ["Ga", 0.3333, 0.6667, 0.118], ["Ga", 0.3333, 0.1667, 0.118], ["Ga", 0.5, 0.5, 0.118], ["Ga", 0.6667, 0.8333, 0.118], ["Ga", 0.5, 0.0, 0.118], ["Ga", 0.6667, 0.3333, 0.118], ["Ga", 0.8333, 0.6667, 0.118], ["Ga", 0.8333, 0.1667, 0.118], ["N", 0.1667, 0.6667, 0.1325], ["N", 0.3333, 1.0, 0.1325], ["N", 0.1667, 0.1667, 0.1325], ["N", 0.3333, 0.5, 0.1325], ["N", 0.5, 0.8333, 0.1325], ["N", 0.5, 0.3333, 0.1325], ["N", 0.6667, 0.6667, 0.1325], ["N", 0.8333, 1.0, 0.1325], ["N", 0.6667, 0.1667, 0.1325], ["N", 0.8333, 0.5, 0.1325], ["N", 0.0, 0.8333, 0.1325], ["N", 1.0, 0.3333, 0.1325], ["Ga", 0.1667, 0.6667, 0.177], ["Ga", 0.3333, 1.0, 0.177], ["Ga", 0.1667, 0.1667, 0.177], ["Ga", 0.3333, 0.5, 0.177], ["Ga", 0.5, 0.8333, 0.177], ["Ga", 0.5, 0.3333, 0.177], ["Ga", 0.6667, 0.6667, 0.177], ["Ga", 0.8333, 1.0, 0.177], ["Ga", 0.6667, 0.1667, 0.177], ["Ga", 0.8333, 0.5, 0.177], ["Ga", 0.0, 0.8333, 0.177], ["Ga", 1.0, 0.3333, 0.177], ["N", 0.0, 0.5, 0.1915], ["N", 0.1667, 0.8333, 0.1915], ["N", 0.0, 0.0, 0.1915], ["N", 0.1667, 0.3333, 0.1915], ["N", 0.3333, 0.6667, 0.1915], ["N", 0.3333, 0.1667, 0.1915], ["N", 0.5, 0.5, 0.1915], ["N", 0.6667, 0.8333, 0.1915], ["N", 0.5, 0.0, 0.1915], ["N", 0.6667, 0.3333, 0.1915], ["N", 0.8333, 0.6667, 0.1915], ["N", 0.8333, 0.1667, 0.1915], ["Ga", 0.0, 0.5, 0.236], ["Ga", 0.1667, 0.8333, 0.236], ["Ga", 0.0, 0.0, 0.236], ["Ga", 0.1667, 0.3333, 0.236], ["Ga", 0.3333, 0.6667, 0.236], ["Ga", 0.3333, 0.1667, 0.236], ["Ga", 0.5, 0.5, 0.236], ["Ga", 0.6667, 0.8333, 0.236], ["Ga", 0.5, 0.0, 0.236], ["Ga", 0.6667, 0.3333, 0.236], ["Ga", 0.8333, 0.6667, 0.236], ["Ga", 0.8333, 0.1667, 0.236], ["N", 0.1667, 0.6667, 0.2505], ["N", 0.3333, 1.0, 0.2505], ["N", 0.1667, 0.1667, 0.2505], ["N", 0.3333, 0.5, 0.2505], ["N", 0.5, 0.8333, 0.2505], ["N", 0.5, 0.3333, 0.2505], ["N", 0.6667, 0.6667, 0.2505], ["N", 0.8333, 1.0, 0.2505], ["N", 0.6667, 0.1667, 0.2505], ["N", 0.8333, 0.5, 0.2505], ["N", 0.0, 0.8333, 0.2505], ["N", 1.0, 0.3333, 0.2505], ["H", 0.3333, 1.0, 0.2737], ["H", 0.1667, 0.1667, 0.2737], ["H", 0.3333, 0.5, 0.2737], ["H", 0.5, 0.8333, 0.2737], ["H", 0.6667, 0.6667, 0.2737], ["H", 0.6667, 0.1667, 0.2737], ["H", 0.8333, 0.5, 0.2737], ["H", 0.0, 0.8333, 0.2737], ["H", 1.0, 0.3333, 0.2737], ["O", 0.7033, 0.0243, 0.7279], ["O", 0.191, 0.4732, 0.7351], ["Hf", 0.0184, 0.3279, 0.7095], ["O", 0.9941, 0.4673, 0.7774], ["Hf", 0.1504, 0.6891, 0.9331], ["O", 0.561, 0.5072, 0.7411], ["O", 0.9772, 0.6651, 0.9114], ["Hf", 0.132, 0.7443, 0.8267], ["O", 0.5186, 0.5001, 0.6804], ["O", 0.9991, 0.5411, 0.8405], ["Hf", 0.476, 0.3007, 0.9328], ["O", 0.1272, 0.2986, 0.7889], ["O", 0.4645, 0.4648, 0.9571], ["O", 0.8542, 0.5654, 0.7341], ["Hf", 0.6338, 0.0462, 0.7721], ["O", 0.5693, 0.8454, 0.7868], ["O", 0.0211, 0.026, 0.7836], ["O", 0.7687, 0.8228, 0.7463], ["O", 0.4836, 0.854, 0.9004], ["Be", 0.9833, 0.5923, 0.7614], ["Hf", 0.9367, 0.8246, 0.7721], ["O", 0.2016, 0.5805, 0.9023], ["O", 0.3616, 0.1262, 0.904], ["O", 0.8245, 0.1228, 0.9574], ["Hf", 0.8397, 0.4328, 0.808], ["O", 0.3096, 0.8007, 0.853], ["Hf", 0.3912, 0.6785, 0.8706], ["O", 0.6535, 0.3354, 0.9565], ["O", 0.0243, 0.1558, 0.7272], ["Hf", 0.6774, 0.487, 0.7077], ["O", 0.5952, 0.1241, 0.9033], ["O", 0.9824, 0.5189, 0.9579], ["O", 0.1428, 0.8849, 0.7944], ["O", 0.9375, 0.2572, 0.8466], ["Hf", 0.9937, 0.1423, 0.8184], ["O", 0.634, 0.8141, 0.9569], ["Hf", 0.2688, 0.4575, 0.9285], ["O", 0.2459, 0.8716, 0.9092], ["O", 0.0216, 0.5209, 0.6821], ["Hf", 0.411, 0.9793, 0.8799], ["O", 0.4814, 0.6883, 0.7303], ["O", 0.1171, 0.7147, 0.7421], ["O", 0.6406, 0.472, 0.9062], ["Hf", 0.7496, 0.1896, 0.8721], ["O", 0.1553, 0.8376, 0.9621], ["Be", 0.4723, 0.3334, 0.7468], ["O", 0.5488, 0.7133, 0.8459], ["O", 0.7465, 0.7344, 0.7998], ["Hf", 0.2079, 0.1921, 0.7649], ["O", 0.3962, 0.108, 0.8467], ["Hf", 0.6348, 0.6579, 0.9321], ["Hf", 0.3654, 0.4965, 0.7088], ["Hf", 0.8253, 0.4883, 0.9277], ["O", 0.0025, 0.0078, 0.6774], ["O", 0.7962, 0.0696, 0.7986], ["O", 0.6958, 0.3501, 0.6765], ["Hf", 0.0094, 0.6789, 0.7034], ["O", 0.2768, 0.6201, 0.9582], ["O", 0.7592, 0.6276, 0.8546], ["Be", 0.6337, 0.4923, 0.8694], ["O", 0.87, 0.3779, 0.8969], ["O", 0.3269, 0.1535, 0.9605], ["Hf", 0.6748, 0.8922, 0.8272], ["O", 0.5076, 0.9973, 0.9599], ["O", 0.7705, 0.791, 0.9055], ["O", 0.3336, 0.3298, 0.9079], ["O", 0.2503, 0.7135, 0.7916], ["O", 0.8117, 0.0756, 0.9014], ["Hf", 0.5776, 0.6732, 0.7687], ["O", 0.4505, 0.9329, 0.737], ["Hf", 0.0617, 0.4365, 0.87], ["O", 0.5746, 0.2887, 0.7276], ["O", 0.3268, 0.1572, 0.6764], ["O", 0.1399, 0.3043, 0.9586], ["O", 0.8716, 0.9507, 0.8437], ["O", 0.9879, 0.8656, 0.7252], ["O", 0.3755, 0.6804, 0.6794], ["O", 0.0565, 0.0165, 0.9016], ["Hf", 0.203, 0.5109, 0.781], ["O", 0.0925, 0.3152, 0.9029], ["Be", 0.724, 0.6072, 0.8201], ["O", 0.6929, 0.8646, 0.6813], ["Hf", 0.6798, 0.1995, 0.705], ["O", 0.6955, 0.2471, 0.7865], ["O", 0.4991, 0.3801, 0.8524], ["Hf", 0.909, 0.8331, 0.8728], ["O", 0.8546, 0.195, 0.6788], ["Hf", 0.8566, 0.9641, 0.7131], ["O", 0.4565, 0.0354, 0.791], ["O", 0.674, 0.463, 0.8043], ["Hf", 0.5299, 0.2388, 0.8125], ["Hf", 0.1737, 0.0269, 0.7008], ["O", 0.1632, 0.1804, 0.8413], ["O", 0.0719, 0.8368, 0.8554], ["Hf", 0.9827, 0.1378, 0.9281], ["Hf", 0.5165, 0.8527, 0.7039], ["O", 0.026, 0.0125, 0.9581], ["O", 0.2376, 0.5135, 0.8466], ["O", 0.3932, 0.5422, 0.7847], ["O", 0.5389, 0.0212, 0.678], ["O", 0.7763, 0.6261, 0.9574], ["O", 0.3213, 0.3097, 0.7298], ["O", 0.6118, 0.0094, 0.8493], ["O", 0.1593, 0.8539, 0.6795], ["O", 0.4051, 0.265, 0.7807], ["Hf", 0.6313, 0.9833, 0.9309], ["Hf", 0.2877, 0.89, 0.766], ["O", 0.8495, 0.3065, 0.7288], ["O", 0.1918, 0.376, 0.6796], ["O", 0.4551, 0.6013, 0.9071], ["O", 0.2427, 0.0378, 0.7436], ["Hf", 0.184, 0.9952, 0.9324], ["Hf", 0.3207, 0.2278, 0.8674], ["O", 0.8325, 0.6472, 0.6791], ["O", 0.9372, 0.6487, 0.7916], ["O", 0.7047, 0.3029, 0.8431]]}, "definitions": "The barrier for holes is the channel's valence edge less the insulator's, and that for electrons is the insulator's conduction edge less the channel's. By our own rule, the glass's valence edge passes over one filled level for every 20 anions, which in oxides usually puts it 0.2 to 0.7 eV under the highest, and with nitrogen can put it further. Its conduction edge passes over up to as many empty levels that are spread over fewer than ten atoms.", "run_times": ["r²SCAN and HSE06 on the channel's crystal (4 atoms): 11 s on 16 vCPUs (Intel Xeon).", "melt, quench and vibrations of the glass with PET-MAD, 6 runs (104 atoms): 2,281 to 2,843 s each on 4 vCPUs (AMD EPYC).", "r²SCAN relaxation of the glass in the DFT code, 6 runs (104 atoms): 133 to 531 s each on 16 vCPUs (AMD EPYC).", "levels of the glass in the DFT code, once with HSE06 and twice with dielectric-dependent PBE0, 6 runs (104 atoms): 481 to 760 s each on 16 vCPUs (AMD EPYC).", "melt and quench of the insulator on the channel with PET-MAD, 10 runs (284 atoms): 1,080 to 3,690 s each on 16 vCPUs (AMD EPYC).", "r²SCAN relaxation of the stack in the DFT code, 10 runs (374 atoms): 522 to 1,413 s each on 16 vCPUs (AMD EPYC, Intel Xeon)."]}